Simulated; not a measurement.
{"formula": "RbMgF3", "space_group": "P6_3/mmc", "property": "point defect", "of": {"defect": "Li on Mg's site", "site": ["Mg", "4f", "1/3", "2/3", 0.6528]}, "method": {"name": "HSE06 supercell at one k-point, with the atoms held where r²SCAN left them after a search in PBEsol, and corrected for its size", "program": "VASP 6.6.1, with our DFT code for the band gap and the permittivities, and pydefect 0.10.1 for the correction", "known_error": "Only two deep acceptors' levels were checked, which were 0.06 and 0.13 eV deeper than measured; it binds localised holes less deeply than our study in r²SCAN, by up to 2 eV in the widest gaps."}, "notes": ["Only the nearest neighbours are listed, so longer bonds may be left out.", "The remaining notes are on the crystal's structure and ground state.", "The gap of a halide in r²SCAN is typically 25 to 35% too narrow, by our tests."], "caution": "Some of these results are doubtful; see the notes after them.", "values": {"host_band_gap_eV": 9.3, "stable_charges": [0, -1], "further_charges_may_be_stable": true, "transition_levels": [{"charges": "0/-1", "above_valence_band_eV": 1.53, "below_conduction_band_eV": 7.76}]}, "structure": {"cell": {"a": 5.827, "c": 14.191}, "sites": [["Rb", "2b", 0, 0, 0.25], ["Rb", "4f", "1/3", "2/3", 0.0977], ["Mg", "2a", 0, 0, 0], ["Mg", "4f", "1/3", "2/3", 0.6528], ["F", "6h", 0.5202, 0.0404, 0.25], ["F", "12k", 0.1659, 0.3318, 0.5797]], "relaxed_in": "r²SCAN", "starting_structure": "a calculated one from the Materials Project"}, "ground_state": {"method": "r²SCAN", "program": "our DFT code", "energy_above_hull_meV_per_atom": 0, "magnetic_order": "none"}, "notes_on_the_results": {"notes": ["Charges from +1 to −1 were calculated, in a supercell of 90 atoms whose images lie 10.1 Å apart. There, at one mean-value k-point, away from Γ, VASP relaxed ten defect structures with PBEsol, and then, with r²SCAN, the best at each charge that the defect held. A relaxation stops, often at its first step in the second functional, once it is predicted to gain under 4 meV more in the first or 8 meV in the second, and that gain is counted. One that runs out of steps may have up to 50 meV left. The size correction (after Kumagai and Oba) uses a static permittivity of 5.6 to 6.0 by axis. Of two sites it is on the one that is lowest at a charge of −1, by 0.12 eV in PBEsol. Its other charges were started only there, and on another site its levels may differ.", "VASP then ran HSE06 on two of the defect's structures and on the perfect cell, with the atoms held. Those are the states that were stable in r²SCAN or might become so, and the hybrid hasn't tested any other charge. The valence-band top is the perfect cell's highest level, moved by r²SCAN's step from its k-point to the true top, and the gap of 9.3 eV is HSE06's by our DFT code.", "As the Fermi level rises through the gap, the defect's charge goes from 0 to −1. (0/−1) lies 1.53 eV above the valence-band top and 7.76 eV below the conduction-band bottom. No positive state was found to be stable in the gap (but no starting structure put a second hole into the first one's distortion).", "Counting from the valence-band top, the study from r²SCAN's energies, in the same gap, has (0/−1) at 3.13 eV. That study's energy at a charge of 0 isn't plain r²SCAN's, whose self-interaction tends to spread a carrier. The trapped hole's energy is taken from its orbital, as calculated in the same structure without that carrier.", "At a charge of −1, it has 6 F at 2.05 to 2.14 Å, where Mg had 6 F at 1.98 to 2.02 Å. At a charge of 0, with one unpaired electron and 98% of the atoms' spin on two F, it has 6 F at 1.91 to 2.27 Å, where Mg had 6 F at 1.98 to 2.02 Å.", "With self-interaction taken out, the study in r²SCAN traps a hole 3.13 eV from the valence-band top, at a charge of 0. Methods can differ by half an eV or more on such a carrier, even on one structure.", "HSE06 often makes so wide a gap too narrow, by a few tenths of an eV or, in the widest, by over 2 eV, so levels may lie further from one edge or both than is given, and one just inside the true gap may be missed.", "Another form of this crystal is 4 meV per atom lower, so this one may be unstable to a distortion that this supercell can't hold."]}, "run_times": {"this_property": ["Our DFT code, r²SCAN single point (30 atoms, 32 k-points): 17 s on 4 vCPUs (AMD EPYC).", "Our DFT code, HSE06 single point (30 atoms, 32 k-points): 97 s on 16 vCPUs (AMD EPYC).", "Our DFT code, r²SCAN single point with band energies (30 atoms, 50 k-points, bands at 4 k-points): 20 s on 4 vCPUs (AMD EPYC).", "Our DFT code, r²SCAN DFPT Γ-point phonons, permittivity and Born charges with their ground state (30 atoms, 32 k-points, further k-points of its own for the field's response): 47 s on 16 vCPUs (AMD EPYC).", "pydefect, finite-size charge corrections, 17 runs: 2 to 4 s each on 4 vCPUs, summing to 45 s.", "Its runs, timed or not, include those on the perfect crystal, and the semilocal search for the defect's structures."]}}